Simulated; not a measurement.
{"material": "HfAl₃ on c-BN(001)", "family": "contacts to nitride semiconductors", "design": {"semiconductor": "c-BN", "face": "(001)", "contact": "HfAl3"}, "name": "HfAl₃ on c-BN(001)", "semiconductor": "c-BN", "semiconductor_face": "(001)", "contact": "HfAl3", "contact_structure": "D0₂₃", "contact_space_group": "I4/mmm", "spin": "none, so any magnetic order is left out", "terminating_element": null, "segregated_element": null, "method": "Periodic cells of alternating semiconductor and contact, each with two interfaces and its own orientation of the contact, which takes the strain. The learned potential PET-MAD chose each cell's endings and arrangement. Our DFT code then relaxed all but the semiconductor's middle in r²SCAN (PAW, 480 eV). A barrier joins r²SCAN's Fermi level to the bulk's HSE06 band edges through the electrostatic potential in that middle, with spin–orbit coupling in the valence edge. It and the interface energy are means of the cell's two interfaces. The interface energy is against the bulk semiconductor and the strained contact, whose strain energy is the learned potential's, at the chemical potentials given, which are in the middle of any range that is left free, and against the pure element for any added atoms. That with no reservoir has each cell at the potentials that favour it least, of those that the two crystals allow. A relaxation has settled once its forces are under 0.12 eV/Å and the next step promises under 0.03 eV, or once they are under 0.35 eV/Å and two steps have gained under 0.03 eV.", "check_against_measurements": {"summary": "This method failed its comparison with measurements on such contacts. Against published electron barriers of 13 contacts on GaN and AlN, it was 1.16 eV off (root mean square), though studies of n-type and p-type layers differ by more than that among themselves. Within one study, the difference between two contacts was 1.00 eV off, which is worse than the 0.42 eV of predicting none. AlGaN₂, BN, most compounds and interface energies are unchecked. That comparison came before the search was made to favour stoichiometric faces, and a rerun of most of its cases was still worse than predicting none. The calculated gaps of GaN and AlN are 3.15 and 5.61 eV, against a measured 3.43 (Liu et al., MRS Proceedings) and 6.02 (Physical Review B 82, 075208, 2010). So these values are this method's, and aren't known to be a real contact's.", "properties": {}}, "notes": ["with one cell, the barrier is that of the arrangement found, and another search could give a different one", "every interface is clean and at 0 K; the search lets the outer 3 to 4 Å of each crystal mix, which for a reactive metal can take up most or all of the contact, as that may be only 11 Å thick", "the search is short and can miss the lowest arrangement, and the barriers have no image lowering or band bending", "the k-mesh is shifted to leave out the zone's centre, so states at a band's very edge aren't sampled; a negative barrier means that the Fermi level lies in the band, and its size is rough", "VASP supplied the band edges' small steps from the k-mesh to the true extrema, and the spin–orbit shift", "in choosing the cells, any more or less N than a stoichiometric face has was priced at whichever end of the semiconductor's range of chemical potentials favours it least"], "caution": "Some of these results are doubtful; see the notes after them.", "electron_barrier_eV": 2.75, "hole_barrier_eV": 3.03, "hse06_band_gap_eV": 5.78, "interface_energy_J_per_m2": 2.81, "interface_energy_with_no_reservoir_J_per_m2": 4.07, "values_are": "means over the cells", "cells_without_a_result": 0, "barrier_standard_error_eV": 0.27, "barrier_standard_error_is": "from the 0.27 eV by which such a contact's cells usually scatter", "chemical_potentials_against_the_elements_eV": {"B": -1.32, "N": -1.32, "Hf": -0.88, "Al": -0.29}, "cells": [{"contact_face": "(001)", "contact_strains_percent": [1.6, 1.6], "area_angstrom2": 32.6, "formula": "Al20B45Hf8N48", "electron_barrier_eV": 2.75, "hole_barrier_eV": 3.03, "interface_energy_J_per_m2": 2.81, "k_mesh": [6, 6, 1], "largest_force_eV_per_angstrom": 0.196, "relaxation_settled": true, "thickest_mixed_layer_angstrom": 0.0, "contact_atoms": 28, "contact_atoms_over_3.6_angstrom_from_the_semiconductors": 20, "structure_from_the_learned_potential": {"lattice_angstrom": [[2.555, 5.11, 0.0], [-5.11, 2.555, 0.0], [0.515, -2.728, 31.978]], "species": ["Al", "Al", "Al", "Al", "Al", "Hf", "Al", "Hf", "N", "N", "N", "N", "B", "B", "B", "B", "B", "N", "N", "N", "N", "N", "B", "B", "B", "B", "B", "N", "N", "N", "N", "N", "B", "B", "B", "B", "B", "N", "N", "N", "N", "N", "B", "B", "B", "B", "B", "N", "N", "N", "N", "N", "B", "B", "B", "B", "B", "N", "N", "N", "N", "N", "B", "B", "B", "B", "B", "N", "N", "N", "N", "N", "B", "B", "B", "B", "B", "N", "N", "N", "N", "N", "B", "B", "B", "B", "B", "N", "N", "N", "N", "N", "B", "B", "B", "B", "B", "N", "N", "N", "N", "Hf", "Al", "Al", "Hf", "Al", "Al", "Al", "Al", "Al", "Al", "Hf", "Hf", "Al", "Al", "Al", "Al", "Hf", "Hf", "Al", "Al"], "cartesian_positions_angstrom": [[-1.29, 6.452, -11.971], [1.283, 5.218, -11.943], [-2.526, 3.907, -11.835], [0.065, 2.681, -11.788], [-4.149, 3.697, -9.667], [-3.004, 6.34, -9.625], [-1.045, 3.875, -9.566], [-2.276, 1.301, -9.538], [-1.268, 5.256, -8.207], [-3.828, 4.951, -8.171], [-1.293, 2.591, -8.126], [1.273, 5.092, -8.083], [-2.559, 5.086, -7.31], [0.036, 2.526, -7.299], [-0.03, 5.122, -7.242], [-2.27, 2.583, -7.061], [2.272, 5.107, -7.057], [-0.003, 3.824, -6.336], [-2.556, 6.387, -6.339], [-2.547, 3.833, -6.331], [-2.557, 1.313, -6.311], [0.004, 1.263, -6.319], [-1.286, 6.401, -5.407], [-3.822, 3.821, -5.408], [1.254, 3.822, -5.402], [-1.252, 3.841, -5.402], [-1.27, 1.279, -5.358], [-1.27, 5.116, -4.524], [-3.826, 5.102, -4.527], [1.273, 5.102, -4.509], [-3.833, 2.555, -4.514], [-1.26, 2.562, -4.508], [0.001, 5.112, -3.595], [-2.551, 2.555, -3.6], [-2.548, 5.111, -3.601], [0.002, 0.0, -3.594], [0.015, 2.554, -3.594], [0.0, 6.387, -2.71], [-2.555, 3.832, -2.71], [-2.555, 6.387, -2.71], [0.0, 1.278, -2.71], [0.0, 3.832, -2.71], [1.278, 3.832, -1.807], [-1.278, 1.278, -1.807], [-1.278, 3.832, -1.807], [-1.278, 6.387, -1.807], [-3.832, 3.832, -1.807], [1.278, 5.11, -0.903], [-1.278, 2.555, -0.903], [-1.278, 5.11, -0.903], [-3.832, 2.555, -0.903], [-3.832, 5.11, -0.903], [-2.555, 5.11, 0.0], [0.0, 0.0, 0.0], [0.0, 2.555, 0.0], [0.0, 5.11, 0.0], [-2.555, 2.555, 0.0], [-2.555, 6.387, 0.903], [0.0, 1.278, 0.903], [0.0, 3.832, 0.903], [0.0, 6.387, 0.903], [-2.555, 3.832, 0.903], [-1.278, 3.832, 1.807], [-1.278, 6.387, 1.807], [-3.832, 3.832, 1.807], [1.278, 3.832, 1.807], [-1.278, 1.278, 1.807], [-1.278, 5.11, 2.71], [-3.832, 2.555, 2.71], [-3.832, 5.11, 2.71], [1.278, 5.11, 2.71], [-1.278, 2.555, 2.71], [0.002, 2.551, 3.596], [0.0, 5.108, 3.593], [-2.555, 2.557, 3.596], [-2.554, 5.104, 3.601], [0.0, -0.007, 3.595], [0.002, 1.268, 4.505], [-2.555, 1.279, 4.507], [-2.557, 6.383, 4.52], [-2.554, 3.828, 4.524], [-0.001, 3.831, 4.509], [-1.273, 1.268, 5.366], [-3.83, 3.797, 5.397], [-1.283, 6.398, 5.397], [1.269, 3.822, 5.4], [-1.265, 3.837, 5.406], [-1.261, 2.555, 6.308], [1.259, 5.091, 6.32], [-3.831, 5.102, 6.325], [-3.847, 2.546, 6.332], [-1.28, 5.107, 6.339], [0.019, 2.276, 7.036], [-0.008, 5.384, 7.052], [-2.562, 2.569, 7.23], [2.516, 5.062, 7.303], [-2.568, 5.115, 7.313], [-0.024, 6.377, 8.081], [0.021, 1.293, 8.098], [-2.709, 6.376, 8.191], [-2.399, 3.818, 8.19], [-1.266, 2.358, 9.427], [-3.79, 3.713, 9.515], [1.15, 4.102, 9.737], [-1.28, 5.638, 9.724], [-4.642, 2.47, 11.732], [-3.338, 5.016, 11.8], [-2.035, 1.173, 11.839], [-0.798, 3.737, 11.876], [-2.653, 3.094, 13.862], [1.154, 4.354, 13.841], [-0.097, 1.778, 13.881], [-1.388, 5.669, 13.897], [-4.584, 2.446, 15.92], [-0.746, 3.725, 15.923], [-3.3, 4.999, 15.924], [-2.023, 1.174, 15.918], [-0.121, 1.771, 17.916], [-1.364, 5.676, 17.912], [-2.658, 3.104, 18.028], [1.168, 4.35, 18.046]]}, "structure_relaxed_in_r2scan": {"lattice_angstrom": [[2.555, 5.11, 0.0], [-5.11, 2.555, 0.0], [0.44, -2.639, 31.633]], "species": ["Al", "Al", "Al", "Al", "Al", "Hf", "Al", "Hf", "N", "N", "N", "N", "B", "B", "B", "B", "B", "N", "N", "N", "N", "N", "B", "B", "B", "B", "B", "N", "N", "N", "N", "N", "B", "B", "B", "B", "B", "N", "N", "N", "N", "N", "B", "B", "B", "B", "B", "N", "N", "N", "N", "N", "B", "B", "B", "B", "B", "N", "N", "N", "N", "N", "B", "B", "B", "B", "B", "N", "N", "N", "N", "N", "B", "B", "B", "B", "B", "N", "N", "N", "N", "N", "B", "B", "B", "B", "B", "N", "N", "N", "N", "N", "B", "B", "B", "B", "B", "N", "N", "N", "N", "Hf", "Al", "Al", "Hf", "Al", "Al", "Al", "Al", "Al", "Al", "Hf", "Hf", "Al", "Al", "Al", "Al", "Hf", "Hf", "Al", "Al"], "cartesian_positions_angstrom": [[-1.284, 6.37, -11.878], [1.273, 5.131, -11.88], [-2.524, 3.81, -11.765], [0.05, 2.575, -11.73], [-4.109, 3.679, -9.532], [-2.982, 6.347, -9.539], [-1.004, 3.891, -9.514], [-2.225, 1.314, -9.506], [-1.273, 5.235, -8.187], [-3.835, 4.976, -8.133], [-1.276, 2.591, -8.108], [1.262, 5.091, -8.068], [-2.552, 5.092, -7.29], [0.024, 2.536, -7.281], [-0.03, 5.114, -7.252], [-2.36, 2.577, -7.121], [2.359, 5.116, -7.124], [-0.002, 3.83, -6.324], [-2.557, 6.388, -6.334], [-2.548, 3.831, -6.325], [-2.562, 1.297, -6.314], [0.005, 1.269, -6.315], [-1.286, 6.397, -5.423], [-3.83, 3.826, -5.421], [1.262, 3.829, -5.422], [-1.256, 3.832, -5.419], [-1.277, 1.284, -5.396], [-1.277, 5.109, -4.52], [-3.831, 5.108, -4.521], [1.273, 5.112, -4.514], [-3.831, 2.555, -4.512], [-1.271, 2.56, -4.505], [-0.002, 5.111, -3.612], [-2.554, 2.555, -3.609], [-2.554, 5.11, -3.616], [0.0, -0.0, -3.612], [0.006, 2.554, -3.609], [0.0, 6.387, -2.71], [-2.555, 3.832, -2.71], [-2.555, 6.387, -2.71], [0.0, 1.278, -2.71], [0.0, 3.832, -2.71], [1.278, 3.832, -1.807], [-1.278, 1.278, -1.807], [-1.278, 3.832, -1.807], [-1.278, 6.387, -1.807], [-3.832, 3.832, -1.807], [1.278, 5.11, -0.903], [-1.278, 2.555, -0.903], [-1.278, 5.11, -0.903], [-3.832, 2.555, -0.903], [-3.832, 5.11, -0.903], [-2.555, 5.11, 0.0], [0.0, 0.0, 0.0], [0.0, 2.555, 0.0], [0.0, 5.11, 0.0], [-2.555, 2.555, 0.0], [-2.555, 6.387, 0.903], [0.0, 1.278, 0.903], [0.0, 3.832, 0.903], [0.0, 6.387, 0.903], [-2.555, 3.832, 0.903], [-1.278, 3.832, 1.807], [-1.278, 6.387, 1.807], [-3.832, 3.832, 1.807], [1.278, 3.832, 1.807], [-1.278, 1.278, 1.807], [-1.278, 5.11, 2.71], [-3.832, 2.555, 2.71], [-3.832, 5.11, 2.71], [1.278, 5.11, 2.71], [-1.278, 2.555, 2.71], [0.0, 2.558, 3.611], [0.0, 5.11, 3.612], [-2.554, 2.556, 3.613], [-2.555, 5.108, 3.615], [0.0, -0.001, 3.61], [0.005, 1.277, 4.507], [-2.556, 1.278, 4.514], [-2.56, 6.387, 4.515], [-2.552, 3.833, 4.519], [0.001, 3.835, 4.515], [-1.272, 1.275, 5.398], [-3.831, 3.818, 5.418], [-1.285, 6.398, 5.418], [1.275, 3.831, 5.425], [-1.27, 3.837, 5.425], [-1.263, 2.556, 6.305], [1.266, 5.103, 6.32], [-3.824, 5.107, 6.324], [-3.839, 2.556, 6.32], [-1.281, 5.113, 6.335], [0.029, 2.414, 7.135], [0.002, 5.268, 7.143], [-2.561, 2.569, 7.22], [2.534, 5.086, 7.278], [-2.562, 5.119, 7.299], [-0.018, 6.404, 8.068], [0.029, 1.274, 8.087], [-2.666, 6.394, 8.152], [-2.423, 3.822, 8.185], [-1.236, 2.357, 9.369], [-3.798, 3.635, 9.452], [1.146, 4.123, 9.55], [-1.279, 5.635, 9.638], [-4.696, 2.457, 11.64], [-3.448, 5.051, 11.692], [-2.092, 1.158, 11.733], [-0.862, 3.768, 11.79], [-2.755, 3.129, 13.722], [1.073, 4.367, 13.71], [-0.222, 1.8, 13.692], [-1.46, 5.703, 13.686], [-4.682, 2.461, 15.71], [-0.836, 3.746, 15.706], [-3.395, 5.026, 15.699], [-2.108, 1.184, 15.708], [-0.23, 1.797, 17.701], [-1.431, 5.679, 17.698], [-2.752, 3.129, 17.813], [1.1, 4.356, 17.817]]}}], "notes_on_the_results": {"notes": ["in cell 1 the two interfaces together hold much more N than the semiconductor's formula gives, as the search could add and remove atoms; a real contact with less N to draw on could have another barrier", "the search could add or remove atoms at the chemical potentials given, as if from a reservoir, and the interface energy includes what that gained; had the two crystals been their only source, with pure elements left over, the same cells would give 4.07 J/m², or less if those elements reacted in turn"]}, "run_times": ["structure search with the learned potential PET-MAD (121 atoms): 858 s on 16 vCPUs (AMD EPYC).", "r²SCAN relaxation in our DFT code (121 atoms): 134 s on 16 vCPUs (AMD EPYC).", "r²SCAN single point in our DFT code (121 atoms): 346 s on 16 vCPUs (AMD EPYC)."]}